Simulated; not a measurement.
{"formula": "CsNaO", "space_group": "P4/nmm", "property": "band gap", "method": {"name": "HSE06, without phonons or spin–orbit coupling, but for the values that name the coupling", "program": "dft", "known_error": "In our tests on 150 semiconductors to which it gave 1 to 4 eV, HSE06 missed the measured gap by 0.3 eV on average, and was up to about 1 eV too narrow in ionic ones."}, "notes": ["HSE06's band edges were sought on its k-mesh, at points where the ground state's bands lie at or near their edges, and where its own levels pointed to a narrower gap. So a place that symmetry doesn't fix is usually taken from those bands, and is only rough.", "Coordinates of k are in the reciprocal axes of the conventional cell."], "values": {"band_gap_eV": 3.52, "gap_type": "indirect, but nearly direct", "valence_top_at": "near k = (0.28, 0, 0.35)", "conduction_bottom_at": "Γ", "least_direct_gap_eV": 3.55, "least_direct_gap_at": "Γ", "band_gap_with_spin_orbit_eV": 3.5}, "structure": {"origin_choice": 2, "cell": {"a": 3.909, "c": 8.031}, "sites": [["Cs", "2c", 0.25, 0.25, 0.325], ["Na", "2a", 0.75, 0.25, 0], ["O", "2c", 0.25, 0.25, 0.8382]], "relaxed_in": "r²SCAN+rVV10", "starting_structure": "a calculated one, made by putting other elements into a structure from the Materials Project or the Crystallography Open Database and relaxing it with the learned potential PET-OMat"}, "ground_state": {"method": "r²SCAN+rVV10", "program": "dft", "energy_above_hull_meV_per_atom": 0, "band_gap_eV": 2.83, "magnetic_order": "none"}, "notes_on_the_results": {"notes": ["The gap with spin–orbit coupling is HSE06's, less the 0.02 eV that the coupling takes from the gap in r²SCAN on this structure."]}, "run_times": {"this_property": ["HSE06 single point with band energies (6 atoms, 64 k-points, bands at 1 k-point): 4 s on 16 vCPUs (AMD EPYC).", "r²SCAN single point, 2 runs (6 atoms): 4 s (64 k-points) and 4 s (294 k-points) on 4 vCPUs (Intel Xeon).", "r²SCAN single point with band energies, 3 runs (6 atoms, 64 k-points): from 5 s (bands at 69 k-points) to 9 s (bands at 11 k-points) on 4 vCPUs (Intel Xeon), summing to 19 s.", "r²SCAN+SOC single point with band energies (6 atoms, 64 k-points, with a search for the band edges over many further k-points): 4 s on 16 vCPUs (AMD EPYC).", "Together these used 3.9 vCPU-minutes.", "Of these, the runs added for a study of the band edges with spin–orbit coupling (methods run: r²SCAN, r²SCAN+SOC) used 2.9 vCPU-minutes.", "A calculation may also rest on runs that weren't added for it."]}}